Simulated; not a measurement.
{"formula": "Zr3TiFe8", "space_group": "R3m", "property": "relaxed structure and formation energy", "method": {"name": "r²SCAN", "program": "dft", "known_error": "On magnetic metals in our tests, it missed measured formation enthalpies by 0.08 eV per atom and volumes by 2% on average. Its competing phases and elements may have used any of our builds. Put on one zero, their energies agreed within 0.13 meV per atom in nine of ten, but about one magnetic run in fifty ended in another state."}, "notes": ["A learned potential took the relaxation's first steps, and DFT finished it. No distortion of lower symmetry was looked for, except any that an order of spins or orbitals brings, so the crystal may be unstable against one.", "The hull is built from a list of measured and predicted phases of these elements, in the same method. Most of those were relaxed by a learned potential and then loosely by DFT, which in a few left the potential's cell as it was.", "In our tests the cohesive energies of 22 transition metals missed by 0.4 eV per atom on average, and a compound carries its elements' errors in proportion.", "The states at the Fermi level are averaged over about 0.1 eV.", "A label such as Zr1 counts that element's sites, in the structure's order.", "Our list of phases has no other structure of this formula, so none was compared.", "The relaxed crystal is itself among the listed phases, one from the Materials Project.", "r²SCAN puts the magnetic metals Cr, Fe and Co too low in energy beside many of their compounds, so one that has been made can seem unstable, most of all where that element is among its competing phases. In our tests, the formation energies of CoSb, Co₂P, Zr₂Co, HfCo₂, FeGe, FeSi and Cr₃Si lay about 0.1 to 0.2 eV per atom above measured ones, but those of Pt's alloys with Cr or Fe (CrPt₃, FePt, FePt₃ and Fe₃Pt) lay about as far below.", "r²SCAN can give a metal moments that are too large, or that the real one lacks, and can choose the wrong order."], "structure": {"cell": {"a": 4.975, "c": 24.377}, "sites": [["Zr", "3a", 0, 0, 0], ["Zr", "3a", 0, 0, 0.1263], ["Zr", "3a", 0, 0, 0.5036], ["Ti", "3a", 0, 0, 0.6271], ["Fe", "3a", 0, 0, 0.3139], ["Fe", "3a", 0, 0, 0.8142], ["Fe", "9b", 0.167, 0.833, 0.3966], ["Fe", "9b", 0.1668, 0.8332, 0.8983]], "relaxed_in": "r²SCAN", "before_relaxation": {"source": "a calculated one from the Materials Project", "space_group": "R3m", "cell": {"a": 4.949, "c": 24.221}, "sites": [["Zr", "3a", 0, 0, 0], ["Zr", "3a", 0, 0, 0.1262], ["Zr", "3a", 0, 0, 0.5026], ["Ti", "3a", 0, 0, 0.6264], ["Fe", "3a", 0, 0, 0.3135], ["Fe", "3a", 0, 0, 0.8138], ["Fe", "9b", 0.1673, 0.8327, 0.3964], ["Fe", "9b", 0.1667, 0.8333, 0.8979]]}}, "values": {"formation_energy_eV_per_atom": -0.203, "energy_above_hull_meV_per_atom": 2, "cohesive_energy_eV_per_atom": 5.13, "band_gap_eV": 0.0, "states_at_fermi_level_per_eV_per_atom": 0.61, "unenhanced_sommerfeld_coefficient_mJ_per_K2_per_mol_of_atoms": 1.43, "density_g_per_cm3": 7.32, "volume_Å3_per_atom": 14.52, "magnetic_order": "ferrimagnetic", "kind_of_order_is_decided_in_this_method": true, "net_moment_μB_per_formula_unit": 14.03, "dimensions_of_bonding": 3, "is_polar": true, "nearest_neighbours_Å": {"Fe–Fe": 2.47, "Zr–Fe": 2.87, "Ti–Fe": 2.89}, "neighbours": {"Zr1": "12 Fe (3 at 2.87, 3 at 2.91 and 6 at 2.93 Å), 3 Ti at 3.03 Å and 1 Zr at 3.08 Å", "Zr2": "12 Fe (9 at 2.92 and 3 at 2.94 Å) and 4 Zr (3 at 3.07 and 1 at 3.08 Å)", "Zr3": "12 Fe (6 at 2.90, 3 at 2.93 and 3 at 2.98 Å), 1 Ti at 3.01 Å and 3 Zr at 3.07 Å", "Ti": "12 Fe (3 at 2.89 and 9 at 2.91 Å) and 4 Zr (1 at 3.01 and 3 at 3.03 Å)", "Fe1": "6 Fe (3 at 2.47 and 3 at 2.48 Å), 3 Zr at 2.91 Å and 3 Ti at 2.91 Å [icosahedron]", "Fe2": "6 Fe at 2.50 Å and 6 Zr (3 at 2.92 and 3 at 2.93 Å) [icosahedron]", "Fe3": "6 Fe (3 at 2.48, 2 at 2.49 and 1 at 2.50 Å), 1 Ti at 2.89 Å and 5 Zr (2 at 2.92, 2 at 2.93 and 1 at 2.98 Å) [icosahedron]", "Fe4": "6 Fe (1 at 2.47, 4 at 2.49 and 1 at 2.50 Å), 4 Zr (1 at 2.87, 2 at 2.90 and 1 at 2.94 Å) and 2 Ti at 2.91 Å [icosahedron]"}, "lowest_mixture_of_other_formulas": [{"formula": "ZrFe2", "space_group": "Fd-3m", "share_of_atoms": 0.5, "formation_energy_eV_per_atom": -0.199, "structure_is_from": "the Materials Project"}, {"formula": "ZrTiFe4", "space_group": "F-43m", "share_of_atoms": 0.5, "formation_energy_eV_per_atom": -0.209, "structure_is_by_analogy": true}], "energy_above_that_mixture_meV_per_atom": 2}, "notes_on_the_results": {"notes": ["The formation energy is relative to ω-Zr (lower in r²SCAN than its usual form), ω-Ti (lower in r²SCAN than its usual form) and ferromagnetic bcc Fe."]}, "run_times": {"relaxation_and_ground_state": ["r²SCAN single point (12 atoms, 64 k-points, spin-polarised): 35 s on 4 vCPUs (AMD EPYC).", "r²SCAN relaxation, 3 runs (12 atoms, 256 k-points, spin-polarised): from 23 s to 95 s (both of those: 6 steps) on 16 vCPUs (AMD EPYC), summing to 2.7 min.", "r²SCAN single point, 17 runs (12 atoms, 256 k-points, light settings): from 18 s to 68 s (spin-polarised) on 4 vCPUs (AMD EPYC), summing to 11 min.", "r²SCAN single point, 43 runs (spin-polarised): from 14 s (24 atoms, 128 k-points, light settings) to 2.1 min (12 atoms, 256 k-points, light settings) on 16 vCPUs (AMD EPYC), summing to 32 min.", "r²SCAN single point with band energies (12 atoms, 500 k-points, bands at 150 k-points, spin-polarised): 37 s on 16 vCPUs (AMD EPYC).", "Together these used 10 vCPU-hours."]}}